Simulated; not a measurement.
{"formula": "CaScAu4Ga2", "space_group": "R-3m", "property": "optical response and colour of a metal", "method": {"name": "r²SCAN", "program": "dft", "known_error": "In our tests on 21 metals, its reflectance near 633 nm missed the measured one by 4 percentage points in the median, but by 19 to 28 in copper, TiN and AuAl₂, and in an earlier test by 38 in VN."}, "notes": ["The spectrum is that of independent particles, without local fields or spin–orbit coupling. The free electrons' damping isn't calculated, but taken as 0.1 eV. The transitions between bands are smeared by 0.1 eV, and their lifetimes, which would smooth peaks and dips, are left out.", "A reflectance is a flat surface's at normal incidence, and the colour is that of its mirror reflection in daylight. They and ε are means over polarisations. The film is free-standing and has that mean ε, and the sunlight is AM1.5G. The sphere is far smaller than the wavelength, and a value for a range is a mean over photon energy.", "r²SCAN puts the filled d bands of Au too high, so any transitions from them begin too low, in a true metal by some tenths of an eV.", "The lowest plasmon is taken as the first energy at which ε₁ rises through zero with an ε₂ under 2, or under 5 if that zero is sharp. The strongest peak of energy loss can lie far higher. Over 8 eV ε₁ often grazes zero, so the plasmon can be many eV wide, and another zero could have counted. Its energy hasn't been tested against measurement."], "structure": {"cell": {"a": 4.569, "c": 25.453}, "sites": [["Ca", "3a", 0, 0, 0], ["Sc", "3b", 0, 0, 0.5], ["Au", "6c", 0, 0, 0.125], ["Au", "6c", 0, 0, 0.3922], ["Ga", "6c", 0, 0, 0.2458]], "relaxed_in": "r²SCAN", "starting_structure": "a calculated one from the Alexandria database"}, "values": {"unscreened_plasma_energy_of_free_electrons_eV": 5.68, "least_unscreened_plasma_energy_over_polarisations_eV": 4.57, "polarisation_of_plasmon_and_onset": "across c", "lowest_plasmon_eV": 12.41, "interband_onset_eV": null, "reflectance_percent": {"450 nm": 54, "550 nm": 66, "633 nm": 74, "650 nm": 75}, "permittivity_at_633_nm": {"ε1": -12, "ε2": 11}, "interband_ε2": {"0.5 eV": 94, "0.75 eV": 72, "1 eV": 42, "1.25 eV": 27, "1.5 eV": 19, "2 eV": 10, "3 eV": 7.9, "5 eV": 7.1}, "plasmonic_quality_−ε1/ε2_at_633_nm": 1.1, "colour_CIELAB": {"L*": 85, "a*": 2, "b*": 11, "C*": 11}, "sunlight_absorbed_by_an_opaque_piece_percent": 28, "daylight_through_a_10_nm_film_percent": 36, "width_of_hyperbolic_range_eV": 0.0, "absorption_of_a_small_sphere_in_water_um2_per_um3": {"400 to 700 nm": 26, "700 to 1350 nm": 2.9}, "mean_interband_ε2_from_800_to_2500_nm": 48}, "ground_state": {"method": "r²SCAN", "program": "dft", "energy_above_hull_meV_per_atom": 116, "magnetic_order": "none"}, "notes_on_the_results": {"notes": ["The free electrons' plasma energy is 5.68 eV (6.2 across c and 4.6 along c). The plasmon is given for light polarised across c, where the crystal conducts best. That polarisation's ε₁ first rises through zero at 3.88 eV, but with an ε₂ of 6.5 that is too damped to count as a plasmon. The lowest zero that is sharp, or has little loss, is the plasmon at 12.41 eV.", "Up to 8 eV, the mean ε₂ of the transitions between bands has a local peak of 7.3 at 4.6 eV. For light polarised across c, the ε₂ of the transitions between bands is already over 1 at 0.3 eV, the lowest energy that is looked at, so no onset is given. A clear window, in which it stays under 1 just above the plasmon, is looked for only where the plasmon lies under 5 eV.", "At 633 nm, by axis, ε is −15 + 7.8i across c and −7.2 + 17i along c. Depending on the polarisation, it reflects 80% across c and 61% along c, a contrast of 19 points.", "Between 0.5 and 5 eV, a small sphere of it in water absorbs with its most prominent peak at 3.99 eV, where its cross-section for each volume is 58 μm² per μm³ and ε is −1.8 + 5.0i for the polarisation that absorbs most. The sphere's plasmon needs ε₁ near −3.5 and a small ε₂.", "From 4.55 eV to 5.28 eV, ε₁ is negative for one polarisation and positive for another, and that is the widest of several such stretches. But to count as hyperbolic it has to be larger in size than ε₂ in both, and no such range is 0.05 eV wide. Within that stretch it comes nearest at 5.11 eV, where ε is −0.70 + 7.6i across c and 0.56 + 6.2i along c."]}, "run_times": {"this_property": ["r²SCAN single point with independent-particle optics (8 atoms, 400 k-points, 118 bands, k·p interpolation between the k-points): 68 s on 4 vCPUs (AMD EPYC)."]}}